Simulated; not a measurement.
{"subject": "A step of wet etching: the Ge–N bond of Ge(OH)₃–NH₂, attacked in water by HF, with 3 further water molecules", "context": "The cluster is a free molecule that stands for one site of the oxidised surface of a nitride of Ge, with no lattice to hold it. The etchant is met in dilute HF. Clusters and etchants are crossed systematically, so this needn't be a workable etch, and one step's rate isn't a film's etch rate.", "cluster_smiles": "[OH][Ge:1]([OH])([OH])[NH2:2]", "etchant_smiles": "[FH:3]", "numbered_atoms": "1 is the centre, 2 leaves it, and 3 or an atom like it attacks. Protons on N, O, S and halogens are free to move, so the names are of the starting forms.", "total_charge": 0, "method": {"search": "A learned potential (OrbMol-v2), with a correction for the solvent that we fitted to DFT, searched at random for the complexes, intermediates and saddles, with protons passing directly or by way of the other molecules. It kept only paths on which the named etchant breaks the named bond, though a water may bind the centre too, and which leave the cluster's other bonds whole. So an attack by another of the molecules, on another bond or on a capping group may be faster. Most of that search ran on a quicker network that we taught to copy the potential, which then refined the lowest. All structures are closed shells, so no path by way of radicals, or of the solid's own electrons and holes, was searched.", "structures_and_vibrations": "B3LYP-D4 in PySCF, in a C-PCM continuum of water with SMD's radii (but at least 2 Å for metals), then converged the lowest candidates, followed each saddle downhill to both its ends by relaxations in short steps, and gave the vibrations, by differences of its forces. Its basis is def2-SVP on H to F, and def2-TZVP on heavier atoms without the main groups' f functions, with diffuse functions on N, chalcogens and halogens. Every structure, vibration and energy here is from DFT or beyond. ", "energies": "Final energies are single points by PySCF, in the def2-TZVPD basis with density fitting, in SMD's continuum of water at 25 °C, with SMD18's radii for Br and I and at least 2 Å for each metal. Elements past Kr have def2's scalar-relativistic core potentials, and there is no other relativity, no spin–orbit coupling and no counterpoise correction. The second continuum is C-PCM, with 1.2 times the van der Waals radii (1.32 Å for H, and at least 2.4 Å for metals) and no surface tensions. The values in a vacuum are on the same structures. There most ions with two or more negative charges don't bind their last electrons, which only the basis holds in. CCSD(T) is a composite estimate of its basis limit in a vacuum, with ωB97M-V's solvation energy added: Hartree–Fock in quadruple zeta, MP2's correlation extrapolated from triple and quadruple zeta (both by PySCF), and Psi4's DLPNO-CCSD(T) less its local MP2 in triple zeta, with its normal cut-offs, but for a tight one on pairs and looser ones on triples. The bases are jun-cc-pV(n+d)Z for H, B to F and Al to Cl, cc-pwCVnZ for the d block, and aug-cc-pwCVnZ less its highest diffuse shell for the heavier p block, with core potentials from Cu on. The d block's outer cores and the heavier p block's d shells are correlated, and other cores are frozen. On 14 small reactions of ours, the local approximation was 0.014 eV (0.6% of their mean size) from canonical CCSD(T) on average, and at most 0.04 eV (3%), and bound every complex a little too weakly.", "charges_and_bond_orders": "Charges, Wiberg's bond orders (both in intrinsic atomic orbitals) and frontier levels are ωB97M-V's in SMD. Atoms are numbered by their lines in that point's own structure, and angles are in degrees.", "free_energies": "A free energy adds to each method's energy the zero-point and thermal terms of a rigid rotor and harmonic oscillator, with Grimme's free-rotor entropy for soft modes, at 1 mol/L. Each state is the lowest arrangement that was found for it, with no symmetry number or entropy of conformers, so values are for one bond. Changes of conformer and of hydrogen bonds, the moves of protons away from an intermediate's centre or within the reactants' and products' complexes, and a metal's uptake of water are all taken to be fast.", "barriers_and_rates": "The barrier is the largest rise in free energy along the path, from the separate reactants, their complex, or any intermediate that is reached before that rise's top. B3LYP-D4, with estimated thermal terms, judges which minima off the path are so reached. But where such a minimum seemed deep enough to raise the barrier, and its way in lay within about 30 kJ/mol of that top, ωB97M-V at 25 °C settles it for all methods. Every method's barrier is along the path that is lowest by ωB97M-V, which needn't be its own lowest. Rates are Eyring's, with no tunnelling or recrossing. The continuum is that of pure water at 25 °C at every temperature, which is a rough stand-in for a hot or concentrated bath, and its own entropy is counted in the energy. Bringing molecules together costs a gas's entropy here, so a barrier from the separate reactants probably grows too fast with temperature, by roughly 15 kJ/mol in 100 K, and these rates give no reliable activation energy."}, "known_errors": "These calculations missed their check against measurements, in every method. On 31 measured rates of molecules in water, ωB97M-V's barriers are 13 kJ/mol (17%) off on average, which is over a hundredfold in rate. It orders 49 of 53 clearly different pairs of molecules' rates rightly, but its differences are about as far off as the measured ones are large. Against 19 etch rates of Si, Ge and their compounds, each taken as one site's barrier, it's 27 kJ/mol (30%) off, and orders only 16 of 21 clear pairs rightly, so it doesn't predict selectivities. Its 22 activation energies are 30 kJ/mol (51%) too low on average. No molecule tested an oxidation, fluoride's attack on Si, or any bond of Si or Ge but Si–O, and nothing tested HfO₂, ZrO₂, a low-k film or any III–V compound but AlN. In our own tests, three new searches in place of the one, with an earlier and less thorough way of following them up, moved 102 barriers by 4 kJ/mol (6%) on average, 13 of them by over 10, and by at most 26. Converging and vibrating the structures again in a triple-zeta basis on every atom moved 21 smaller cases' barriers by 1.2 kJ/mol (1.4%) on average, and by at most 4. The forces leave out the grid's response. Adding it, on a finer grid, moved 34 structures' free energies by 0.3 kJ/mol on average (0.4% of a typical barrier), and by at most 3.", "separate_reactants": {"about": "The zero of every level is the cluster alone at 1 mol/L, and the etchant together with its waters at 1 mol/L, each in the continuum.", "cluster": {"centre": "Ge2", "centre's_charge": 1.74, "centre's_neighbours": [{"atoms": "Ge2–N1", "group": "NH₂, which leaves", "length_ang": 1.811, "bond_order": 0.89, "charge": -0.99, "hydrogen_bonds_accepted": 0}, {"atoms": "Ge2–O3", "group": "OH", "length_ang": 1.789, "bond_order": 0.74, "charge": -0.89, "hydrogen_bonds_accepted": 0, "angle_from_the_leaving_atom": 114}, {"atoms": "Ge2–O4", "group": "OH", "length_ang": 1.787, "bond_order": 0.76, "charge": -0.88, "hydrogen_bonds_accepted": 0, "angle_from_the_leaving_atom": 105}, {"atoms": "Ge2–O5", "group": "OH", "length_ang": 1.788, "bond_order": 0.75, "charge": -0.88, "hydrogen_bonds_accepted": 0, "angle_from_the_leaving_atom": 112}], "highest_filled_eV": -10.441, "lowest_empty_eV": 0.581}, "etchant_with_its_waters": {"molecules": "HF + 3 H₂O", "highest_filled_eV": -11.694}}, "mechanism": "associative: the centre takes a new group, and the bond breaks afterwards", "lowest_path_found": [{"point": "the reactants' complex", "molecules": "GeH₆NO₃⁺ + F⁻ + 3 H₂O", "free_energy_at_25_C_kJ_per_mol": {"ωB97M-V": 2.8, "PBE0-D3(BJ)": -5.9, "r²SCAN-D4": -10.1, "LC-ωPBE-D3(BJ)": 0.5, "ωB97M-V in C-PCM": 8.3}, "energy_without_thermal_terms_by_ωB97M-V_kJ_per_mol": -65.1, "centre": "Ge2", "centre's_charge": 1.78, "centre's_neighbours": [{"atoms": "Ge2–N5", "group": "NH₃, which leaves", "length_ang": 1.932, "bond_order": 0.59, "charge": -0.78, "hydrogen_bonds_accepted": 0}, {"atoms": "Ge2–O1", "group": "OH", "length_ang": 1.756, "bond_order": 0.83, "charge": -0.89, "hydrogen_bonds_accepted": 0, "angle_from_the_leaving_atom": 106}, {"atoms": "Ge2–O3", "group": "OH", "length_ang": 1.755, "bond_order": 0.83, "charge": -0.88, "hydrogen_bonds_accepted": 0, "angle_from_the_leaving_atom": 107}, {"atoms": "Ge2–O4", "group": "OH", "length_ang": 1.763, "bond_order": 0.82, "charge": -0.85, "hydrogen_bonds_accepted": 0, "angle_from_the_leaving_atom": 110}]}, {"point": "saddle 1", "what": "Between the two ends of its descents, Ge2–F6 forms.", "unstable_mode_per_cm": "97i", "that_mode_mostly_changes": ["Ge2–F6"], "free_energy_at_25_C_kJ_per_mol": {"ωB97M-V": 13.5, "PBE0-D3(BJ)": 10.3, "r²SCAN-D4": -0.8, "LC-ωPBE-D3(BJ)": 14.1, "ωB97M-V in C-PCM": 14.3}, "energy_without_thermal_terms_by_ωB97M-V_kJ_per_mol": -55.9, "centre": "Ge2", "centre's_charge": 1.74, "centre's_neighbours": [{"atoms": "Ge2–N5", "group": "NH₃, which leaves", "length_ang": 1.955, "bond_order": 0.57, "charge": -0.75, "hydrogen_bonds_accepted": 0}, {"atoms": "Ge2–O1", "group": "OH", "length_ang": 1.758, "bond_order": 0.83, "charge": -0.88, "hydrogen_bonds_accepted": 0, "angle_from_the_leaving_atom": 98}, {"atoms": "Ge2–O3", "group": "OH", "length_ang": 1.758, "bond_order": 0.83, "charge": -0.88, "hydrogen_bonds_accepted": 0, "angle_from_the_leaving_atom": 98}, {"atoms": "Ge2–O4", "group": "OH", "length_ang": 1.758, "bond_order": 0.83, "charge": -0.88, "hydrogen_bonds_accepted": 0, "angle_from_the_leaving_atom": 98}, {"atoms": "Ge2–F6", "group": "F", "length_ang": 2.879, "bond_order": 0.07, "charge": -0.66, "hydrogen_bonds_accepted": 3, "angle_from_the_leaving_atom": 180}]}, {"point": "intermediate 1", "what": "an adduct", "molecules": "GeH₆NO₃F + 3 H₂O", "free_energy_at_25_C_kJ_per_mol": {"ωB97M-V": -42.0, "PBE0-D3(BJ)": -39.4, "r²SCAN-D4": -48.9, "LC-ωPBE-D3(BJ)": -38.7, "ωB97M-V in C-PCM": -47.2}, "energy_without_thermal_terms_by_ωB97M-V_kJ_per_mol": -112.3, "centre": "Ge2", "centre's_charge": 1.76, "centre's_neighbours": [{"atoms": "Ge2–N5", "group": "NH₃, which leaves", "length_ang": 2.014, "bond_order": 0.49, "charge": -0.76, "hydrogen_bonds_accepted": 0}, {"atoms": "Ge2–O1", "group": "OH", "length_ang": 1.798, "bond_order": 0.74, "charge": -0.89, "hydrogen_bonds_accepted": 0, "angle_from_the_leaving_atom": 88}, {"atoms": "Ge2–O3", "group": "OH", "length_ang": 1.807, "bond_order": 0.7, "charge": -0.85, "hydrogen_bonds_accepted": 1, "angle_from_the_leaving_atom": 89}, {"atoms": "Ge2–O4", "group": "OH", "length_ang": 1.806, "bond_order": 0.7, "charge": -0.85, "hydrogen_bonds_accepted": 1, "angle_from_the_leaving_atom": 89}, {"atoms": "Ge2–F6", "group": "F", "length_ang": 1.861, "bond_order": 0.49, "charge": -0.64, "hydrogen_bonds_accepted": 0, "angle_from_the_leaving_atom": 180}]}, {"point": "saddle 2", "what": "Between the two ends of its descents, Ge2–N5 breaks.", "unstable_mode_per_cm": "149i", "that_mode_mostly_changes": ["Ge2–N5"], "free_energy_at_25_C_kJ_per_mol": {"ωB97M-V": -6.4, "PBE0-D3(BJ)": -3.0, "r²SCAN-D4": -11.7, "LC-ωPBE-D3(BJ)": -0.8, "ωB97M-V in C-PCM": -10.1}, "energy_without_thermal_terms_by_ωB97M-V_kJ_per_mol": -59.1, "centre": "Ge2", "centre's_charge": 1.81, "centre's_neighbours": [{"atoms": "Ge2–N5", "group": "NH₃, which leaves", "length_ang": 2.94, "bond_order": 0.08, "charge": -0.85, "hydrogen_bonds_accepted": 1}, {"atoms": "Ge2–O1", "group": "OH", "length_ang": 1.753, "bond_order": 0.83, "charge": -0.89, "hydrogen_bonds_accepted": 0, "angle_from_the_leaving_atom": 84}, {"atoms": "Ge2–O3", "group": "OH", "length_ang": 1.771, "bond_order": 0.78, "charge": -0.87, "hydrogen_bonds_accepted": 0, "angle_from_the_leaving_atom": 71}, {"atoms": "Ge2–O4", "group": "OH", "length_ang": 1.768, "bond_order": 0.78, "charge": -0.85, "hydrogen_bonds_accepted": 1, "angle_from_the_leaving_atom": 82}, {"atoms": "Ge2–F6", "group": "F", "length_ang": 1.775, "bond_order": 0.6, "charge": -0.59, "hydrogen_bonds_accepted": 0, "angle_from_the_leaving_atom": 170}], "other_imaginary_modes_counted_as_real_per_cm": ["111i"]}, {"point": "the products' complex", "molecules": "GeH₄O₄F⁻ + NH₄⁺ + 2 H₂O", "free_energy_at_25_C_kJ_per_mol": {"ωB97M-V": -45.3, "PBE0-D3(BJ)": -41.2, "r²SCAN-D4": -54.4, "LC-ωPBE-D3(BJ)": -41.2, "ωB97M-V in C-PCM": -52.9}, "energy_without_thermal_terms_by_ωB97M-V_kJ_per_mol": -114.9, "centre": "Ge2", "centre's_charge": 1.76, "centre's_neighbours": [{"atoms": "Ge2–N5", "group": "NH₄, which leaves", "length_ang": 3.816, "bond_order": 0, "charge": -0.62, "hydrogen_bonds_accepted": 0}, {"atoms": "Ge2–O1", "group": "OH", "length_ang": 1.857, "bond_order": 0.6, "charge": -0.88, "hydrogen_bonds_accepted": 1}, {"atoms": "Ge2–O3", "group": "OH", "length_ang": 1.816, "bond_order": 0.69, "charge": -0.86, "hydrogen_bonds_accepted": 1}, {"atoms": "Ge2–O4", "group": "OH", "length_ang": 1.821, "bond_order": 0.68, "charge": -0.85, "hydrogen_bonds_accepted": 1}, {"atoms": "Ge2–F6", "group": "F", "length_ang": 1.899, "bond_order": 0.45, "charge": -0.67, "hydrogen_bonds_accepted": 0}, {"atoms": "Ge2–O9", "group": "OH", "length_ang": 1.807, "bond_order": 0.72, "charge": -0.89, "hydrogen_bonds_accepted": 0}]}], "barrier": {"at_25_C_kJ_per_mol": {"ωB97M-V": 35.6, "PBE0-D3(BJ)": 36.4, "r²SCAN-D4": 37.2, "LC-ωPBE-D3(BJ)": 37.8, "ωB97M-V in C-PCM": 37.1}, "range_over_the_methods_kJ_per_mol": 2.2, "that_range_as_percent_of_ωB97M-V's_barrier": 6, "by_ωB97M-V_it_runs": "from intermediate 1 to saddle 2", "its_parts_by_ωB97M-V_kJ_per_mol": {"energy_in_a_vacuum": 82.6, "the_continuum": -29.4, "zero_point_energy": -11.9, "thermal_enthalpy": 3.5, "minus_T_times_entropy": -9.2}, "the_same_rise_by_the_structures'_B3LYP-D4_kJ_per_mol": 36.5}, "rates": [{"celsius": 25, "barrier_by_ωB97M-V_kJ_per_mol": 35.6, "log10_of_the_rate_per_second_with_1_mol_per_L_of_etchant": {"ωB97M-V": 6.6, "PBE0-D3(BJ)": 6.4, "r²SCAN-D4": 6.3, "LC-ωPBE-D3(BJ)": 6.2, "ωB97M-V in C-PCM": 6.3}}, {"celsius": 80, "barrier_by_ωB97M-V_kJ_per_mol": 34.4, "log10_of_the_rate_per_second_with_1_mol_per_L_of_etchant": {"ωB97M-V": 7.8, "PBE0-D3(BJ)": 7.7, "r²SCAN-D4": 7.5, "LC-ωPBE-D3(BJ)": 7.4, "ωB97M-V in C-PCM": 7.6}}], "net_reaction": {"about": "That bond's reaction with the neutral reagent, between separate molecules in the continuum with no explicit water, each at 1 mol/L but for water, which is pure. Against eight measured equilibria, ωB97M-V's net reactions are 28 kJ/mol (109%) too favourable for the four in which HF replaces a borate's OH, and 6 (47%) off on average for the rest. Against the NBS tables (Wagman et al., J. Phys. Chem. Ref. Data 11, Suppl. 2, 1982), ωB97M-V in SMD hydrates a lone HF 14 kJ/mol (43%) too weakly, and a water 4 kJ/mol (16%) too strongly, which by itself makes the side with HF too high.", "smiles": "F + [NH2][Ge]([OH])([OH])[OH] >> N + [OH][Ge]([OH])([OH])[F]", "free_energy_at_25_C_kJ_per_mol": {"ωB97M-V": -44.2, "PBE0-D3(BJ)": -41.6, "r²SCAN-D4": -49.9, "LC-ωPBE-D3(BJ)": -41.8, "CCSD(T)": -39.9, "ωB97M-V in C-PCM": -45.4}, "energy_without_thermal_terms_by_ωB97M-V_kJ_per_mol": -41.5}, "other_saddles_or_held_points": {"about": "These are the structures' own B3LYP-D4 energies, with no thermal terms, above the reactants' complex. None is on the paths above.", "list": [{"between": ["intermediate 1", "an adduct"], "is_a_saddle": true, "energy_kJ_per_mol": 5.4, "changing_bonds_ang": ["Ge–O 2.76"]}, {"between": ["the reactants' complex", "an adduct"], "is_a_saddle": true, "energy_kJ_per_mol": 12.1, "changing_bonds_ang": ["Ge–O 2.90"]}, {"between": ["the reactants' complex", "an adduct"], "is_a_saddle": true, "energy_kJ_per_mol": 29.0, "changing_bonds_ang": ["Ge–O 2.83"]}, {"between": ["an adduct", "an adduct"], "is_a_saddle": true, "energy_kJ_per_mol": 33.4, "changing_bonds_ang": ["Ge–F 2.48"]}, {"between": ["an adduct", "an adduct"], "is_a_saddle": true, "energy_kJ_per_mol": 43.6, "changing_bonds_ang": ["Ge–F 2.28", "F–H 1.20", "O–H 1.03", "O–H 1.16", "O–H 1.54"]}, {"between": ["the products' complex", "an adduct"], "is_a_saddle": true, "energy_kJ_per_mol": 46.3, "changing_bonds_ang": ["Ge–N 2.89"]}]}, "starts_in_the_search": 9092, "doubts": ["Some of these results are doubtful; see the notes after them."], "series": ["M(OH)₃–NH₂, in which what changes is the element M", "Ge(OH)₃–NH₂ with each etchant"], "structures_ang": {"the separate cluster": ["N 1.424 -0.916 0.317", "Ge -0.066 0.058 -0.017", "O 0.230 1.814 -0.179", "O -1.159 -0.282 1.355", "O -0.819 -0.383 -1.578", "H 1.826 -0.744 1.240", "H 2.152 -0.806 -0.391", "H -0.555 2.298 -0.485", "H -1.952 0.279 1.347", "H -1.082 -1.317 -1.610"], "the reactants' complex": ["O 0.436 1.040 -1.837", "Ge -0.618 1.601 -0.551", "O 0.039 1.709 1.073", "O -1.226 3.219 -0.899", "N -2.088 0.351 -0.467", "F -1.016 -1.912 0.230", "O 1.031 -1.509 -1.402", "O 0.491 -0.782 1.978", "O 2.886 -1.256 0.696", "H 0.696 0.072 -1.715", "H 0.225 0.810 1.469", "H -1.433 3.355 -1.838", "H -1.715 -0.620 -0.184", "H -2.560 0.269 -1.376", "H 1.778 -1.456 -0.764", "H -2.790 0.647 0.222", "H 0.254 -1.751 -0.833", "H 0.255 -1.009 2.890", "H -0.133 -1.294 1.381", "H 2.113 -1.063 1.277", "H 3.376 -0.422 0.647"], "saddle 1": ["O 1.524 -1.158 0.018", "Ge 0.997 0.495 -0.264", "O 0.119 0.841 -1.747", "O 0.692 1.515 1.135", "N 2.723 1.250 -0.786", "F -1.550 -0.611 0.497", "O -2.546 0.817 -1.371", "O -1.170 0.485 2.773", "O -0.513 -2.910 0.084", "H 0.803 -1.848 0.001", "H -0.876 0.860 -1.663", "H 0.043 1.148 1.798", "H 2.657 2.264 -0.941", "H 3.436 1.094 -0.062", "H -0.763 -3.247 -0.789", "H -2.319 0.208 -0.612", "H -3.016 0.267 -2.015", "H -1.426 -0.046 1.966", "H -0.817 -0.158 3.407", "H -1.069 -2.092 0.226", "H 3.071 0.827 -1.656"], "intermediate 1": ["O -0.398 -3.067 0.709", "Ge 0.425 -1.504 0.378", "O 0.738 -0.356 1.738", "O 0.817 -1.037 -1.323", "N -1.392 -0.667 0.143", "F 2.109 -2.268 0.592", "O -1.295 2.189 -0.509", "O 0.381 1.374 -2.574", "O 0.503 2.382 1.599", "H 0.256 -3.764 0.880", "H 1.607 -0.537 2.132", "H 1.705 -1.349 -1.561", "H -1.905 -1.130 -0.614", "H -1.951 -0.777 0.994", "H 0.531 0.488 -2.165", "H -0.671 2.378 0.229", "H -1.359 0.348 -0.080", "H -0.080 1.194 -3.407", "H -0.718 2.014 -1.288", "H 0.118 2.688 2.434", "H 0.579 1.402 1.694"], "saddle 2": ["O 1.262 -0.983 -1.817", "Ge -0.459 -0.875 -1.501", "O -1.252 -2.263 -0.739", "O -0.999 0.726 -0.979", "N 0.367 -1.041 1.316", "F -1.115 -1.046 -3.141", "O -2.902 0.626 0.908", "O 0.873 2.336 0.248", "O 2.863 0.580 -0.352", "H 1.240 -1.559 1.438", "H -0.919 -2.244 0.181", "H 2.219 1.280 -0.073", "H 0.613 -0.050 1.324", "H -0.191 -1.205 2.157", "H 0.173 1.825 -0.225", "H -3.490 -0.131 0.756", "H -2.474 0.431 1.758", "H 0.925 3.187 -0.212", "H 1.840 -0.420 -1.225", "H -1.724 0.673 -0.292", "H 3.148 0.154 0.470"], "the products' complex": ["O 0.729 -1.263 -0.619", "Ge 1.719 0.215 -0.084", "O 0.942 0.104 1.553", "O 0.966 1.279 -1.356", "N -1.866 0.110 1.220", "F 2.680 1.730 0.537", "O -1.444 -2.564 0.323", "O -1.754 1.570 -1.205", "O 3.292 -0.598 -0.442", "H 0.939 -1.518 -1.529", "H 1.302 0.802 2.123", "H 1.360 2.166 -1.309", "H -2.509 0.415 1.956", "H -0.873 0.205 1.522", "H -1.989 0.682 0.353", "H -1.948 -2.882 -0.441", "H -2.013 -0.891 0.984", "H -0.777 1.456 -1.317", "H -2.149 1.113 -1.963", "H -0.630 -2.142 -0.061", "H 4.021 0.012 -0.246"]}, "notes_on_the_results": {"doubts": ["For saddle 2: a further imaginary mode of 111i cm⁻¹ remained, though it was pushed along that mode and relaxed again."]}, "run_times": ["search by a learned potential (OrbMol-v2) plus a model of solvation, 2 runs (11 to 21 atoms): 238 to 1,253 s each on 16 vCPUs (AMD EPYC).", "convergence of saddles, with the descents to their ends, by B3LYP-D4 in C-PCM water, in PySCF, 10 runs (21 atoms): 153 to 862 s each on 8 vCPUs (AMD EPYC, Intel Xeon).", "relaxation of the lowest candidates by B3LYP-D4 in C-PCM water, in PySCF, 4 runs (21 atoms): 163 to 315 s each on 8 vCPUs (AMD EPYC, Intel Xeon).", "vibrations by B3LYP-D4 in C-PCM water, in PySCF, 5 runs (21 atoms): 344 to 612 s each on 16 vCPUs (AMD EPYC, Intel Xeon).", "search by a learned potential (OrbMol-v2) plus a model of solvation, 4 runs (2 to 10 atoms): 11 to 231 s each on 4 vCPUs (AMD EPYC).", "relaxation of the lowest candidates by B3LYP-D4 in C-PCM water, in PySCF, 5 runs (2 to 11 atoms): 12 to 117 s each on 4 vCPUs (AMD EPYC, Intel Xeon).", "vibrations by B3LYP-D4 in C-PCM water, in PySCF, 5 runs (2 to 11 atoms): 7 to 147 s each on 4 vCPUs (AMD EPYC).", "def2-TZVPD single points in PySCF, in four functionals in SMD water, and in ωB97M-V also in C-PCM and a vacuum, 10 runs (2 to 21 atoms): 11 to 528 s each on 4 vCPUs (AMD EPYC, Intel Xeon)."]}